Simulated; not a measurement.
{"formula": "Bi2S3", "space_group": "Pnma", "property": "the elastic constants, and the bulk, shear and Young's moduli", "method": {"name": "small strains, starting from the crystal as relaxed in BEEF-vdW", "program": "VASP 6.6.1", "run_in": "BEEF-vdW", "as_run": ["VASP strained the relaxed crystal, in BEEF-vdW."], "by_quantity": ["elastic constant C₁₁, elastic constant C₁₂, elastic constant C₁₃, elastic constant C₃₃, elastic constant C₄₄, elastic constant C₆₆: BEEF-vdW; from a calculation that gave no moduli"], "in_general": "The cell is strained slightly along each independent direction, its atoms are relaxed, and the elastic constants are read from the stresses, in the ground state's own method and magnetic order. The moduli are Hill's means for a dense polycrystal at 0 K. They say how a perfect crystal gives at first, and nothing of when it yields or breaks. Our DFT code, VASP or ABINIT gives the forces and stresses, and our own scripts fit the constants to them. Outside our DFT code they also relax the atoms, and they correct VASP's stress for its cutoff."}, "notes": ["VASP strained the relaxed crystal, in BEEF-vdW."], "caution": "Some of these results are doubtful; see the notes after them.", "values": {"bulk_modulus_in_GPa": null, "shear_modulus_in_GPa": null, "Young's_modulus_in_GPa": null}, "structure": {"cell": {"a": 11.923, "b": 4.049, "c": 11.331}, "sites": [["Bi", "4c", 0.0218, 0.25, 0.1723], ["Bi", "4c", 0.3476, 0.25, 0.9654], ["S", "4c", 0.0478, 0.25, 0.6291], ["S", "4c", 0.2088, 0.25, 0.3095], ["S", "4c", 0.3785, 0.25, 0.5553]], "relaxed_in": "BEEF-vdW", "starting_structure": "a measured one from the Crystallography Open Database"}, "notes_on_the_results": {"notes": ["Elastic constants in GPa (atoms relaxed under strains of about 1%, x along a and y in the plane of a and b): C₁₁ = 19.4, C₁₂ = 11.6, C₁₃ = 10.3, C₂₂ = 77.9, C₂₃ = 17.7, C₃₃ = 47.1, C₄₄ = 24.4, C₅₅ = 16.7, C₆₆ = −0.8.", "The crystal is mechanically unstable, and has no moduli: the strain ε₆ lowers its energy. That strain's stiffness is so near zero that a small error could reverse this."], "on_the_method": {"caveats": ["The crystal is mechanically unstable, and has no moduli: the strain ε₆ lowers its energy. That strain's stiffness is so near zero that a small error could reverse this."]}}, "run_times": {"this_calculation": ["The learned potential PET-OMat, finite-difference Hessian to precondition DFT's relaxation, 7 runs (20 atoms): 11 to 16 s each on 4 vCPUs (AMD EPYC), summing to 1.7 min.", "VASP, BEEF-vdW relaxation in a fixed cell for the elastic constants, 7 runs (20 atoms, 40 k-points): from 4.5 min (2 steps) to 13 min (4 steps) on 32 vCPUs, summing to 64 min.", "Together these used 34 vCPU-hours."]}}